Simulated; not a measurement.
{"molecule": "Al(vinyl)3", "what": "The cross section and rate for the ionisation of trivinylaluminium by electrons, with its polarisability, in the gas", "formula": "C6H9Al", "ligands": {"vinyl": "vinyl"}, "about": "Each species is calculated as one molecule in vacuum, in its lowest form found. Molecules are chosen to fill series, and some have never been made.", "series": ["The ions of M(vinyl)3, in the gas", "The ions of AlX3, in the gas", "The ions of AlH₃₋ₙ(vinyl)ₙ, in the gas", "The ions of AlMe₃₋ₙ(vinyl)ₙ, in the gas", "The ions of Al(vinyl)ₙ, in the gas", "The ions of Al(vinyl)₃₋ₙClₙ, in the gas"], "method": {"structure": "The lowest form found of the neutral, a singlet, from starts that the learned potential OrbMol-v2 proposed. It was relaxed in ωB97X-D3(BJ), in PySCF.", "cross_section": "The binary-encounter-Bethe (BEB) model of Kim and Rudd (Phys. Rev. A 50, 3954), a formula with no fitted constant, on the binding and kinetic energies of Hartree–Fock orbitals from PySCF 2.15.1. Those are in def2-TZVP. The level with the largest share (97%) of the orbital that ωB97X-D3(BJ)'s ion lacks is moved to ωB97M-V's vertical ionisation energy, as is any that lies above that, and the others keep Hartree–Fock's energies, which are often too deep. The rates depend strongly on those levels, so they're rougher than the peak. It's the total over all the ions that a collision gives, but leaves out excitation followed by autoionisation. Orbitals of like energies are listed together. Atoms beyond Ne have that basis uncontracted, and SBKJC core potentials, after Huo and Kim (Chem. Phys. Lett. 319, 576). Ionisation from those cores is left out.", "on_G₀W₀'s_levels": "The same sum, on ωB97X-D3(BJ)'s orbitals in that basis, with their binding energies from PySCF's G₀W₀ (density-fitted, by analytic continuation), and with no level moved. Each estimates a band of the photoelectron spectrum, without spin–orbit coupling, though beyond about 20 eV a real band often breaks up into satellites. Levels that DFT puts deeper than 40 eV only keep DFT's energies, and are marked so. A level's make-up is Löwdin's, in the free atoms' orbitals.", "dipole_and_polarisability": "ωB97M-V without its VV10 term, in PySCF, with all electrons in x2c-TZVPPall and diffuse functions. The polarisability is the electronic part alone, from the dipole in small static fields."}, "checks_against_measurements": ["On 13 measured peak cross sections of main-group molecules (etchants, CO2 and halides of Si, Ga, Ge and Sn), BEB on Hartree–Fock's levels is off by a mean of 1.54 Å² (20.6%), and it misses the limits that were set beforehand (20% in values, 50% in their differences, and 85% of those with the right sign). Its mean signed error is -9.8%, and its largest is 3.71 Å². Its differences between related molecules are 38% off, and 10 of the 11 that are clearly not zero have the right sign. On those 13, BEB on G₀W₀'s levels is off by 22.7%, and misses the limits too. On 7 more (alcohols, oxides of nitrogen and C2H2), which are too few to judge, the two are off by 12.5% and 20.6%, or 16.1% and 19.5% with a rough value for SiMe4.", "The rates, and the cross sections away from the peak, aren't checked.", "On 240 measured photoelectron bands up to 20 eV, of 50 small closed-shell molecules with no metal (matched in order), G₀W₀ is off by a mean of 0.24 eV (1.6%) and at most 1.0 eV, which passes the limit of 3% that was set beforehand. On 58 measured first bands of closed shells, many with heavy atoms, G₀W₀ is off by a mean of 0.15 eV (1.3%) and at most 0.5 eV, which passes the limit of 3% that was set beforehand. Radicals' aren't checked.", "On 16 measured polarisabilities (of hydrides, halides, three metallocenes and OsO4), ωB97M-V is off by a mean of 0.31 Å³ (3.6%), which passes the limit of 6% that was set beforehand, as do its trends. It had no case like this one, so this counts as unchecked."], "doubts": ["Some of these results are doubtful; see the notes after them."], "vertical_ionisation_energy_eV": {"ωB97M-V": 9.88, "PBE0-D3(BJ)": 9.43, "r²SCAN-D4": 9.15, "B2GP-PLYP-D3(BJ)": 9.95, "CCSD(T)": 10.0}, "Hartree–Fock_orbitals_[binding_eV,kinetic_eV,electrons]": [[10.0, 25.3, 4], [10.6, 22.9, 2], [11.0, 30.3, 4, "moved to the ionisation energy"], [13.2, 24.8, 2], [14.8, 32.9, 4], [15.5, 33.1, 2], [16.9, 26.2, 4], [17.1, 23.4, 2], [20.8, 32.8, 6], [27.7, 40.0, 6], [305.4, 435.9, 12]], "BEB_cross_section_Å²": {"10 eV": 0.0369, "12 eV": 1.43, "15 eV": 3.65, "20 eV": 7.56, "30 eV": 13.2, "50 eV": 17.4, "70 eV": 18.1, "100 eV": 17.2, "200 eV": 13.3, "500 eV": 7.65, "1000 eV": 4.6}, "its_peak": {"eV": 68, "Å²": 18.1}, "BEB_rate_coefficient_for_Maxwellian_electrons_m³_per_s": {"kT = 2 eV": {"value": 6.5e-16, "with_the_methods'_highest_and_lowest_ionisation_energies": [6.3e-16, 8.1e-16]}, "kT = 3 eV": {"value": 4.8e-15, "with_the_methods'_highest_and_lowest_ionisation_energies": [4.7e-15, 5.6e-15]}, "kT = 5 eV": {"value": 2.9e-14, "with_the_methods'_highest_and_lowest_ionisation_energies": [2.8e-14, 3.1e-14]}, "kT = 10 eV": {"value": 1.4e-13, "with_the_methods'_highest_and_lowest_ionisation_energies": [1.4e-13, 1.4e-13]}}, "on_G₀W₀'s_levels": {"G₀W₀_levels_[binding_eV,kinetic_eV,electrons,make-up]": [[10.1, 27.3, 4, "98% C 2p"], [10.3, 30.9, 4, "63% C 2p, 20% H 1s"], [10.6, 24.6, 2, "91% C 2p"], [12.5, 25.0, 2, "52% C 2p, 33% H 1s"], [13.7, 33.6, 4, "65% C 2p, 27% H 1s"], [14.2, 33.7, 2, "70% C 2p, 21% H 1s"], [15.6, 26.7, 4, "68% C 2p, 26% H 1s"], [15.8, 23.5, 2, "70% C 2p, 21% H 1s"], [18.7, 33.5, 6, "33% C 2s, 31% H 1s"], [23.9, 40.6, 6, "65% C 2s"], [279.4, 435.5, 12, "99% C 1s", "DFT's"]], "BEB_cross_section_Å²": {"12 eV": 1.16, "15 eV": 3.52, "20 eV": 7.88, "30 eV": 14.0, "50 eV": 18.5, "70 eV": 19.1, "100 eV": 18.2, "200 eV": 14.1, "500 eV": 8.07, "1000 eV": 4.84}, "its_peak": {"eV": 68, "Å²": 19.1}, "BEB_rate_coefficient_for_Maxwellian_electrons_m³_per_s": {"kT = 2 eV": 5.8e-16, "kT = 3 eV": 4.6e-15, "kT = 5 eV": 2.9e-14, "kT = 10 eV": 1.4e-13}, "agreement": "Its first level, at 10.12 eV, is 2% above ωB97M-V's vertical ionisation energy. Its peak is 6% above that on Hartree–Fock's levels, and its rate at kT = 3 eV is 5% below theirs."}, "in_ωB97M-V": {"dipole_moment_D": 0.0, "mean_polarisability_Å³": 15.1}, "atoms_in_ωB97X-D3(BJ)_Å": "Al 0.000 0.000 0.000; C -0.323 2.453 1.411; C 0.426 1.831 0.485; H -1.169 1.955 1.901; H -0.140 3.487 1.736; H 1.251 2.415 0.054; C -1.775 -2.172 0.496; C -1.493 -0.906 0.848; H -2.603 -2.747 0.934; H -1.183 -2.709 -0.257; H -2.144 -0.457 1.611; C 2.097 -0.282 -1.908; C 1.067 -0.925 -1.332; H 2.352 0.754 -1.645; H 2.742 -0.741 -2.669; H 0.893 -1.958 -1.663", "notes_on_the_results": {"doubts": ["In B2GP-PLYP-D3(BJ), Al(vinyl)3⁺ at the neutral's structure slid away from the electronic state that it started in."]}, "run_times": ["ωB97X-D3(BJ) relaxations of a neutral species, with its vibrations, and its single points in four functionals and with spin–orbit coupling, and its ions at that structure, its Hartree–Fock orbitals and its dipole in small fields, in PySCF (16 atoms): 611 s on 8 vCPUs (AMD EPYC).", "ωB97X-D3(BJ) single points of a neutral and its cation, with the neutral's Hartree–Fock orbitals and G0W0 levels, in PySCF (16 atoms): 98 s on 4 vCPUs (Intel Xeon)."]}